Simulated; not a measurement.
{"formula": "KMgScS3", "space_group": "P2_1/m", "property": "orbital make-up of the electronic states", "method": {"name": "r²SCAN+rVV10, with Löwdin's projections of the states", "program": "our DFT code", "known_error": "In our tests on 61 crystals, our DFT code and VASP agreed within 0.05 eV on a centre and 1 point on a share nine times in ten, but another choice of orbitals often changes a share by 10 to 60% of itself, and typically moves a centre by 0.1 eV, or by 0.3 for an early metal's d and 0.7 for a metal's p."}, "notes": ["Our DFT code projects the states on free atoms' orbitals, made orthogonal by Löwdin's method, and our own script averages over energy, so counts and shares are approximate.", "A shell's centre is the mean energy of the middle 80% of its filled states, over all its element's atoms, and its marks are the means around their 10% and 90% points. Its count includes its share of the bonds, so a formally empty shell has one too.", "Energies are from the valence-band top, and states are counted down to −17 eV. A shell may have gaps between its marks, so its centre is a mean and needn't be a level. Weight in a distant band can pull a mark far out, and the centre too.", "The shares of the highest filled and the lowest empty state are means over any states that are degenerate with them. Those within 0.3 eV can differ, since a flatter band nearby can outweigh that state.", "The rest of the states lies in shells that aren't named, such as most elements' outer s, or in no orbital, as between the atoms. Most metals' empty p shells aren't projected on, so their neighbours' counts and shares take in part of that weight.", "The d shell of Sc is wide enough to take in part of the neighbours' states, so its weight in the filled states can be too high.", "The remaining notes are on the crystal's structure and ground state.", "The gap in r²SCAN+rVV10 is typically 20 to 30% too narrow, by our tests."], "values": {"filled_shells": {"K 3p": {"electrons_per_atom": 6.0, "centre_eV": -12.89, "lower_mark_eV": -13.0, "upper_mark_eV": -12.7}, "Sc 3d": {"electrons_per_atom": 1.6, "centre_eV": null, "lower_mark_eV": null, "upper_mark_eV": -0.9}, "S 3p": {"electrons_per_atom": 5.1, "centre_eV": -1.73, "lower_mark_eV": -3.1, "upper_mark_eV": -0.6}}, "shares_within_0.3_eV_of_the_valence_band_top_percent": {"S 3p": 94, "Sc 3d": 3, "the rest": 3}, "shares_within_0.3_eV_of_the_conduction_band_bottom_percent": {"Sc 3d": 82, "S 3p": 9, "the rest": 9}, "shares_of_the_highest_filled_state_percent": {"S 3p": 97, "Sc 3d": 2, "the rest": 2}, "shares_of_the_lowest_empty_state_percent": {"Sc 3d": 78, "S 3p": 6, "the rest": 16}}, "structure": {"cell": {"a": 8.344, "b": 3.911, "c": 9.393, "beta": 108.13}, "sites": [["K", "2e", 0.2176, 0.25, 0.2366], ["Mg", "2e", 0.09, 0.25, 0.6151], ["Sc", "2e", 0.6667, 0.25, 0.1246], ["S", "2e", 0.1223, 0.25, 0.8736], ["S", "2e", 0.5284, 0.25, 0.8487], ["S", "2e", 0.7883, 0.25, 0.4558]], "relaxed_in": "r²SCAN+rVV10", "starting_structure": "a calculated one from the Open Quantum Materials Database"}, "ground_state": {"method": "r²SCAN+rVV10", "program": "our DFT code", "energy_above_hull_meV_per_atom": 108, "magnetic_order": "none"}, "notes_on_the_results": {"notes": ["Part of Sc 3d lies far down, among the s bands, which pull its lower mark down to −8.4 eV, and can pull its centre too, which comes out at −2.19 eV, so neither is given as a value.", "The highest energy at which K 3p holds most of the states is −12.76 eV, and the next band begins 0.35 eV above that."]}, "run_times": {"this_property": ["Our DFT code, r²SCAN+rVV10 single point with density of states (12 atoms, 84 k-points, 686-point k-mesh for the density of states): 16 s on 16 vCPUs (AMD EPYC)."]}}